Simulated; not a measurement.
{"formula": "C4H10N2S", "space_group": "P2_1/c", "property": "relaxed structure and formation energy", "method": {"name": "r²SCAN+rVV10", "program": "dft", "known_error": "On molecular and organic crystals with hydrogen in our tests, none with a Hubbard U, it put 14 formation energies 0.1 eV per atom below their measured enthalpies, and made volumes 5% too small, on average. Its competing phases and elements may have used any of our builds. Put on one zero, their energies agreed within 0.13 meV per atom in nine of ten, but about one magnetic run in fifty ended in another state."}, "notes": ["The hull is built from a list of measured and predicted phases of these elements, in the same method. Most of those were relaxed by a learned potential and then loosely by DFT, which in a few left the potential's cell as it was.", "The formation energy leaves out zero-point energy, which matters with so much hydrogen, and in our tests those of compounds rich in N–H bonds lay 0.06 to 0.19 eV per atom below their measured enthalpies.", "The cohesive energy is relative to free atoms, and not to free molecules.", "An organic compound can lie far above the hull and still keep, since its bonds change only over high barriers.", "The groups are judged by their atoms' distances, and leave out bonds to metals.", "A label such as C1 counts that element's sites, in the structure's order.", "The formation energy is relative to graphite, H₂ molecules, N₂ molecules and orthorhombic S₈.", "Our list of phases has no other structure of this formula, so none was compared.", "In a crystal of molecules, the gap in r²SCAN+rVV10 was typically 35 to 45% narrower than by G₀W₀ in our tests."], "values": {"formation_energy_eV_per_atom": -0.151, "energy_above_hull_meV_per_atom": 131, "cohesive_energy_eV_per_atom": 4.08, "band_gap_eV": 4.14, "gap_is_direct": false, "least_direct_gap_eV": 4.16, "density_g_per_cm3": 1.31, "volume_Å3_per_atom": 8.81, "magnetic_order": "none", "covalent_groups_of_non_metals_per_formula_unit": {"C4H10N2S": 1}, "dimensions_of_bonding": 0, "is_polar": false, "nearest_neighbours_Å": {"H–N": 1.02, "C–H": 1.09, "C–N": 1.35, "C–S": 1.7}, "neighbours": {"C1, C2 and C4": "3 H at 1.09 to 1.10 Å and 1 N at 1.45 to 1.46 Å", "C3": "2 N at 1.35 Å (117° apart) and 1 S at 1.70 Å", "H1, H2, H3, H4, H5, H6, H7, H8 and H10": "1 C at 1.09 to 1.10 Å", "H9": "1 N at 1.02 Å, facing 1 S at 2.37 Å (N–H···S 156°)", "N1": "3 C (1 at 1.35, 1 at 1.45 and 1 at 1.46 Å)", "N2": "1 H at 1.02 Å and 2 C at 1.35 and 1.45 Å (C–N–C 124°)", "S": "1 C at 1.70 Å"}, "lowest_mixture_of_other_formulas": [{"formula": "(NH4)2S", "space_group": "Fm-3m", "share_of_atoms": 0.647, "formation_energy_eV_per_atom": -0.377, "structure_is_from": "OQMD"}, {"formula": "C", "share_of_atoms": 0.206}, {"formula": "CH4", "space_group": "I-43m", "share_of_atoms": 0.147, "formation_energy_eV_per_atom": -0.258, "structure_is_from": "the Materials Project"}], "energy_above_that_mixture_meV_per_atom": 131}, "measured": ["Measured at 100 K: a = 4.939 Å, b = 11.653 Å, c = 11.234 Å and β = 104.34° (Crystal Growth & Design, 2013; COD 4507644). The relaxed volume is 4.4% smaller. In the measured cell, the relaxed fractional coordinates put every atom but H within 0.05 Å of its measured place, and every H within 0.21 Å. A measured place of H is often rough, above all where it was found with X-rays, which hardly see H and put it too near the atom that it is bonded to.", "Measured: volume 9.21 Å³/atom (100 K, diffraction)."], "structure": {"cell": {"a": 4.841, "b": 11.53, "c": 11.12, "beta": 105.22}, "sites": [["C", "4e", 0.0071, 0.1364, 0.3275], ["C", "4e", 0.0761, 0.0939, 0.1161], ["C", "4e", 0.3164, 0.243, 0.7379], ["C", "4e", 0.3844, 0.6253, 0.8631], ["H", "4e", 0.0284, 0.644, 0.467], ["H", "4e", 0.0666, 0.5241, 0.3733], ["H", "4e", 0.0958, 0.7122, 0.1443], ["H", "4e", 0.1532, 0.5696, 0.2074], ["H", "4e", 0.1651, 0.1032, 0.4095], ["H", "4e", 0.1996, 0.6257, 0.7818], ["H", "4e", 0.272, 0.0547, 0.1029], ["H", "4e", 0.3121, 0.6353, 0.9476], ["H", "4e", 0.3642, 0.2317, 0.0604], ["H", "4e", 0.492, 0.5415, 0.8654], ["N", "4e", 0.1383, 0.1657, 0.2278], ["N", "4e", 0.4248, 0.2209, 0.6405], ["S", "4e", 0.4058, 0.1578, 0.8672]], "relaxed_in": "r²SCAN+rVV10", "before_relaxation": {"source": "a measured one from the Crystallography Open Database", "space_group": "P2_1/c", "cell": {"a": 4.939, "b": 11.653, "c": 11.234, "beta": 104.34}, "sites": [["C", "4e", 0.0093, 0.1369, 0.3291], ["C", "4e", 0.0727, 0.0947, 0.1183], ["C", "4e", 0.3131, 0.2438, 0.7381], ["C", "4e", 0.3924, 0.6273, 0.8636], ["H", "4e", 0.0155, 0.6423, 0.4526], ["H", "4e", 0.0558, 0.5333, 0.372], ["H", "4e", 0.0812, 0.7052, 0.1476], ["H", "4e", 0.1305, 0.5766, 0.1981], ["H", "4e", 0.153, 0.1096, 0.4001], ["H", "4e", 0.2305, 0.6319, 0.7928], ["H", "4e", 0.2449, 0.061, 0.1054], ["H", "4e", 0.3293, 0.6318, 0.9396], ["H", "4e", 0.369, 0.238, 0.078], ["H", "4e", 0.4899, 0.5544, 0.8614], ["N", "4e", 0.1389, 0.1658, 0.2292], ["N", "4e", 0.4185, 0.222, 0.6407], ["S", "4e", 0.4012, 0.1592, 0.8655]]}}, "notes_on_the_results": {"notes": ["DFT reaches this structure both by itself and after a learned potential has taken the relaxation's first steps. No distortion of lower symmetry was looked for, except any that an order of spins or orbitals brings, so the crystal may be unstable against one.", "The strongest bonds, judged by their lengths, form separate C₄H₁₀N₂S groups, and the shortest contact between those is H–S at 2.37 Å. Between atoms other than H it is C–C at 3.30 Å.", "The relaxed crystal is itself among the listed phases, one from the Materials Project, and the Materials Project or the COD lists a sample in its space group.", "No moments survive from a start with parallel spins.", "The band gap is indirect, from a point near k = (0.16, 0, 0.07) to a point near k = (0.27, 0.08, −0.13). At their nearest, the two edges' k-points lie 0.18 Å⁻¹ apart. The least direct gap lies at a point near k = (0.23, 0, −0.03). Here k is in the reciprocal axes of the conventional cell."]}, "run_times": {"relaxation_and_ground_state": ["The learned potential PET-MAD, first guess at the structure, which DFT may not use (68 atoms): 19 s on 4 vCPUs (Intel Xeon).", "r²SCAN+rVV10 single point, 2 runs (68 atoms, 20 k-points, spin-polarised): 11 s each on 16 vCPUs.", "r²SCAN+rVV10 relaxation, 4 runs (68 atoms): from 13 s (12 k-points, 6 steps) to 20 s (20 k-points, 11 steps) on 16 vCPUs, summing to 68 s.", "r²SCAN+rVV10 single point with band energies, 3 runs (68 atoms, 20 k-points): from 10 s (bands at 26 k-points) to 34 s (bands at 65 k-points) on 16 vCPUs, summing to 62 s.", "Together these used 42 vCPU-minutes."]}}